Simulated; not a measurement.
{"formula": "InPO4", "space_group": "Cmcm", "property": "Seebeck coefficient against doping and temperature", "of": {"carriers": "holes"}, "method": {"name": "Boltzmann equation at a constant relaxation time, on r²SCAN's bands with spin–orbit coupling", "program": "The DFT code and BoltzTraP2 26.3.1"}, "notes": ["BoltzTraP2 interpolated the bands from 135 k-points that symmetry leaves distinct, and misses further points near the edges by about 1 meV.", "Each mass is that of one parabolic band with as many holes and the same conductivity or Seebeck coefficient.", "The values without an axis are for grains of all orientations side by side.", "While one sign of carrier conducts, the coefficient depends on how the relaxation time changes with energy, and not on its length. The second set of values has scattering in proportion to the density of states, which in doped crystals missed measurements by more, nearly always falling short, and sometimes had the wrong sign.", "Doping only moves the Fermi level in the static crystal's bands, which is crude at 10²¹ per cm³. Phonon drag and polarons are left out, and whether the crystal can be so doped or so heated isn't calculated.", "The remaining notes are on the crystal's structure and ground state.", "The gap in r²SCAN is typically 20 to 30% too narrow, by our tests."], "caution": "Some of these results are doubtful; see the notes after them.", "structure": {"cell": {"a": 5.334, "b": 8.029, "c": 6.813}, "sites": [["In", "4a", 0, 0, 0], ["P", "4c", 0, 0.3528, 0.25], ["O", "8f", 0, 0.2537, 0.0609], ["O", "8g", 0.239, 0.4666, 0.25]], "relaxed_in": "r²SCAN", "starting_structure": "a measured one from the Crystallography Open Database"}, "values": {"net_doping_per_cm3": [1e+18, 1e+19, 1e+20, 1e+21], "seebeck_coefficient_microvolt_per_K": {"300 K": [558, 361, 176, 62], "600 K": [664, 466, 274, 126], "900 K": [741, 543, 348, 178]}, "seebeck_coefficient_with_scattering_by_density_of_states_microvolt_per_K": {"300 K": [500, 305, 126, 9], "600 K": [591, 393, 200, 38], "900 K": [650, 452, 256, 78]}, "seebeck_coefficient_by_axis_microvolt_per_K": {"a": {"300 K": [556, 359, 173, 62], "600 K": [664, 466, 275, 134], "900 K": [747, 549, 354, 187]}, "b": {"300 K": [558, 361, 176, 62], "600 K": [663, 465, 273, 121], "900 K": [738, 540, 345, 175]}, "c": {"300 K": [561, 364, 179, 61], "600 K": [664, 466, 273, 116], "900 K": [732, 534, 338, 164]}}, "conductivity_over_relaxation_time_1e18_per_ohm_m_s": {"300 K": [0.017, 0.17, 1.6, 13], "600 K": [0.015, 0.15, 1.4, 12], "900 K": [0.012, 0.12, 1.1, 9.7]}, "conductivity_over_relaxation_time_by_axis_1e18_per_ohm_m_s": {"a": {"300 K": [0.026, 0.25, 2.5, 18], "600 K": [0.022, 0.22, 2.1, 17], "900 K": [0.018, 0.18, 1.7, 15]}, "b": {"300 K": [0.011, 0.11, 1.1, 9.0], "600 K": [0.0098, 0.098, 0.96, 7.8], "900 K": [0.0078, 0.078, 0.76, 6.4]}, "c": {"300 K": [0.014, 0.14, 1.4, 12], "600 K": [0.012, 0.12, 1.2, 9.8], "900 K": [0.0097, 0.097, 0.95, 7.9]}}, "fermi_level_below_the_valence_band_top_eV": {"300 K": [-0.1, -0.04, 0.03, 0.18], "600 K": [-0.27, -0.15, -0.02, 0.15], "900 K": [-0.47, -0.29, -0.11, 0.1]}, "conductivity_mass_in_electron_masses": {"300 K": [1.7, 1.7, 1.7, 2.2], "600 K": [1.9, 1.9, 2.0, 2.4], "900 K": [2.4, 2.4, 2.5, 2.9]}, "seebeck_mass_in_electron_masses": {"300 K": [1.6, 1.6, 1.7, 2.1], "600 K": [1.9, 1.9, 1.9, 2.4], "900 K": [2.3, 2.3, 2.3, 2.6]}, "highest_power_factor_over_relaxation_time_1e10_W_per_m_K2_s": {"300 K": 5.3, "600 K": 18, "900 K": 31}, "doping_at_that_power_factor_per_cm3": {"300 K": 2e+20, "600 K": 1e+21, "900 K": 1e+21}, "seebeck_coefficient_at_that_power_factor_microvolt_per_K": {"300 K": 136, "600 K": 126, "900 K": 178}, "gap_of_these_bands_eV": 3.31}, "ground_state": {"method": "r²SCAN", "program": "dft", "energy_above_hull_meV_per_atom": 0, "magnetic_order": "none"}, "notes_on_the_results": {"notes": ["The bands have a gap of 3.31 eV, against a gap of 3.31 eV without spin–orbit coupling.", "Within 0.3 eV of their top, the valence bands have maxima at the zone-boundary point k = (0, 1, 0) (one valley), at Γ (one valley, 0.25 eV lower) and at the zone-boundary point k = (0, 0, 0.5) (one valley, 0.27 eV lower). Here k is in the reciprocal axes of the conventional cell. Valleys with a barrier of under 15 meV between them count as one.", "The highest power factor is sought among the dopings of 10¹⁷ to 10²¹ per cm³ that give the coefficient the carriers' own sign, and leave the Fermi level within 0.5 eV of the gap. At 600 and 900 K it is still rising at one of those limits."], "on_the_method": {"known_error": "In our only tests with gaps over 1 eV in r²SCAN, on three oxides and TiCoSb, whose gaps reach 2.2 eV, it fell short of all 14 measured coefficients, typically by a third."}}, "run_times": {"this_property": ["r²SCAN+SOC single point with band energies, 3 runs (12 atoms, 60 k-points): from 8 s (bands at 25 k-points) to 19 s (bands at 90 k-points) on 16 vCPUs (AMD EPYC), summing to 39 s.", "BoltzTraP2, band interpolation and Boltzmann transport (12 atoms, 7 bands, 135 irreducible k-points): 5 s on 4 vCPUs (AMD EPYC).", "BoltzTraP2, band interpolation and search for valleys (12 atoms, 7 bands, 135 irreducible k-points): 2 s on 4 vCPUs (Intel Xeon).", "Together these used 11 vCPU-minutes."]}}